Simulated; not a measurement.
{"title": "On LiF(100), GaCl₃ hands one Cl to one Li atom, and leaves with one of the surface's halogen atoms", "sort": "barrier of a ligand exchange", "process": "A model of a step in thermal atomic layer etching. Materials and reagents are varied systematically, so this pair needn't be a known or workable etch.", "equation": "F* + GaCl₃ → Cl* + GaFCl₂", "notation": "A star marks what is bound to the surface. Each gas is the one written molecule, though some would condense or form dimers, as those of Al and Ga do strongly.", "surface": "LiF(100). The reacting atom is one of the top Li atoms, chosen for its low coordination. It starts with 5 F as neighbours, of which no F is terminal. Only paths that hand the ligand to that atom were searched.", "series": [{"series": "On fluorides and fluorinated surfaces, GaCl₃ hands one Cl to a metal atom, and leaves with one of the surface's halogen atoms", "what_changes": "the surface", "here": "LiF(100)"}, {"series": "On LiF(100), a reagent hands one Cl to one Li atom, and leaves with one of the surface's halogen atoms", "what_changes": "the reagent", "here": "GaCl₃"}, {"series": "On LiF(100), MCl₃ hands one Cl to one Li atom, and leaves with one of the surface's halogen atoms", "what_changes": "the central atom M", "here": "Ga"}, {"series": "On LiF(100), GaL₃ hands one L to one Li atom, and leaves with one of the surface's halogen atoms", "what_changes": "the ligand L", "here": "Cl"}], "method": {"slab": "The slab was cut from the crystal, at r²SCAN+rVV10's lattice, as a stoichiometric and nonpolar one whose ending the learned potential PET-MAD chose. Both its sides were relaxed in r²SCAN+rVV10 before its lowest atoms were held. For this record DFT relaxed all but the 60 held atoms of the slab's 150 (Li₇₅F₇₅), in a periodic cell of 11.58 by 11.58 Å at 118° (1.18 nm²) that is 25 Å high.", "dft": "Plane-wave PAW DFT, with a cutoff of 570 eV (around which the plane waves fade out), the Γ point alone, Gaussian smearing of 0.02 eV and a dipole correction. Each gas is one molecule in a box, at the same cutoff. Structures were converged on r²SCAN+rVV10's own forces, to 0.03 eV/Å unless a doubt says otherwise, by our optimiser, in which a learned potential only chooses the next point. Each energy is then a single point with a search for lower electronic states, magnetic ones included. The values in HSE06-D3(BJ), rev-vdW-DF2, RPBE and ωB97M-V are such single points on r²SCAN+rVV10's structures, and not those methods' own minima or saddles. RPBE has no dispersion term, so can put a state that dispersion binds, as it does a large adsorbed molecule, far too high.", "search": "Paths were searched with the potential PET-MAD (PET-MAD-S 1.6, learned from r²SCAN without spin), with D3(BJ) added. From 48 choices of reacting atoms it relaxed 228 poses with the bonds half made, tried to climb from 31 of them to saddles, and drove the bonds from 20 other starts, and found 26 paths, repeats included. The choices were of these sorts: Ga goes to a bridging F of the same Li atom; Ga goes to a bridging F that isn't bonded to that Li atom. 2 of the lowest paths were then tried in DFT. The record gives one that runs downhill from the gas if there is one, and otherwise the lowest, preferring those without side reactions. A lower path, or another reaction altogether, may exist. Any barrier between the gas and the path's start wasn't searched for in DFT. Where a path's products lie above its saddle, it was ranked mostly by their energy in the potential. The potential also searched for deeper bound states, from about 30 starts in which the ligand had already passed. By the potential, none was deep enough for its rise to the products to exceed the path's largest.", "warnings": "The optimiser's points go through the program's interface for dynamics, which can warn of a trajectory's energy whenever the search jumps to an unrelated structure. A real change of electronic state at a given structure shows against its single point, and is then listed as a doubt."}, "known_errors": ["This sort missed our check against the temperatures at which chlorosilanes begin to exchange Cl for F on fluoride powders, which tests only an order. Over 14 cases, the path's highest point over the free reagent in r²SCAN+rVV10 put 16 of 22 like pairs (73%) in the measured order, where the mark was 75% and chance gives 50%. No other reagent or sort of surface was tested. Si(CH₃)₄, which doesn't react, lay above SiCl₄ on 5 of the 5 fluorides that have both values, where the mark was 5 of 6. No single step's measured barrier was found.", "A search with twice the effort and another seed led DFT to a highest saddle or a product over 0.1 eV lower in 8 of 28 repeated cases (by up to 1.19 eV), and to another sort of outcome in 3. On bare oxides alone, it found a lower one in 4 of 7. A finer k-mesh changed 14 cases' energies by 0.003 eV on average (0.4% of their mean size), and by at most 0.01.", "Molecules and crystals passed our check of the changes between like cases, against measured or tabulated enthalpies, which include the vibrations that these energies lack. r²SCAN+rVV10's mean errors, with their shares of the enthalpies' mean size, were 0.17 eV (5%) for 19 sublimations of halides, 0.10 eV (9%) for 13 gaseous dimers and adducts, 0.31 eV (33%) for 9 gas reactions that each exchange two to four F for Cl (half of it from InF₃ alone) and 0.33 eV (35%) for 4 reactions that form gaseous acetylacetonates. In the first two groups its values mostly lie above the enthalpies. On r²SCAN+rVV10's structures the four shares were 4, 8, 50 and 52% in HSE06-D3(BJ); 11, 10, 39 and 46% in rev-vdW-DF2; 43, 42, 41 and 53% in RPBE; 4, 5, 35 and 24% in ωB97M-V.", "Energies are electronic ones, extrapolated to no smearing, with no zero-point, thermal or entropy terms and no spin–orbit coupling. They hold for this slab and coverage, and the slab's size wasn't varied for this case."], "doubts": ["Some of these results are doubtful; see the notes after them."], "reacting_bonds": {"site_and_mechanism": "Ga goes to a bridging F that isn't bonded to that Li atom", "bonds_to_form": ["Cl153–Li52", "Ga151–F126"], "bonds_to_break": ["Ga151–Cl153"], "bonds_free_to_break_or_stay": ["F126–Li49", "F126–Li53", "F126–Li55", "F126–Li56", "F126–Li70"]}, "outcome": "No saddle was found. The atoms were dragged into the product's bonding, and fell out of it when they were let go. So as far as it was followed, the step needs only the rise to the products apart. The rest of the way to the gas wasn't calculated.", "values": [{"quantity": "rise with no saddle", "definition": "The energy of the products apart less that of the path's start. r²SCAN+rVV10 found no saddle on the way. The other methods didn't test for one.", "eV": {"r²SCAN+rVV10": 3.68, "HSE06-D3(BJ)": 3.75, "rev-vdW-DF2": 3.21, "RPBE": 2.21, "ωB97M-V": 3.56}, "agreement": "The slab's 4 methods with dispersion span 0.54 eV, or 15% of r²SCAN+rVV10's value."}, {"quantity": "adsorption energy", "definition": "The energy of the path's start less that of the reactants apart. It's negative where the gas binds. That state is a chemically bound adduct, with Ga151–F126 formed. Only places near the reacting sites were searched.", "eV": {"r²SCAN+rVV10": -1.34, "HSE06-D3(BJ)": -1.54, "rev-vdW-DF2": -1.04, "RPBE": -0.35, "ωB97M-V": -1.27}, "agreement": "The slab's 4 methods with dispersion agree on the sign, and span 0.50 eV, or 37% of r²SCAN+rVV10's value. RPBE, without dispersion, has the same sign as r²SCAN+rVV10."}, {"quantity": "reaction energy", "definition": "The energy of the products apart less that of the reactants apart. It's negative where the step releases energy. The surface after was relaxed from this path's end, and may not be in its lowest form.", "eV": {"r²SCAN+rVV10": 2.34, "HSE06-D3(BJ)": 2.21, "rev-vdW-DF2": 2.17, "RPBE": 1.86, "ωB97M-V": 2.29}, "agreement": "The slab's 4 methods with dispersion agree on the sign, and span 0.17 eV, or 7% of r²SCAN+rVV10's value. RPBE, without dispersion, has the same sign as r²SCAN+rVV10."}, {"quantity": "reaction energy once the surface has settled", "definition": "The same equation's energy, with the surface after in the lowest form that a separate search found for the ligand on that atom. It was relaxed by DFT, at a cutoff of 570 eV throughout, and no path to it was calculated. This record's doubts don't cover that form.", "eV": {"r²SCAN+rVV10": 0.64, "rev-vdW-DF2": 0.71, "RPBE": 0.78, "HSE06-D3(BJ)": 0.52, "ωB97M-V": 0.62}, "agreement": "The slab's 4 methods with dispersion agree on the sign, and span 0.19 eV, or 30% of r²SCAN+rVV10's value. RPBE, without dispersion, has the same sign as r²SCAN+rVV10."}], "states": {"about": "All of these are r²SCAN+rVV10's, unless a key names another method. An atom's number is its place in the cell, and a bonded neighbour is any atom within about 1.3 times the sum of the covalent radii, which at a saddle can be a mere contact. Energies count from the surface before the step, with any arriving gas far away. A slab's gap and edges are those of the whole thin slab at its k-points, surface states and underside included, so they aren't the material's own. Where a molecule has no bound empty level, its LUMO is a state of its box. The dipole is the whole cell's, and is positive where its positive end is on top. A bond is called parted once it's over a fifth longer than at first, so its atoms can still be bonded neighbours.", "in_order": [{"state": "the surface before the step", "is": "a minimum", "lengths_Å": {"F126–Li49": 1.99, "F126–Li53": 1.99, "F126–Li55": 2.0, "F126–Li56": 1.99, "F126–Li70": 1.99}, "bonded_neighbours_Å": {"Li49": "F108 1.95, F127 1.99, F134 1.99, F121 1.99, F126 1.99", "Li52": "F110 1.95, F129 1.99, F124 1.99, F122 1.99, F123 1.99", "Li53": "F109 1.95, F124 1.99, F126 1.99, F121 1.99, F123 1.99", "Li55": "F118 1.99, F108 1.99, F111 1.99, F109 1.99, F87 2.00, F126 2.00", "Li56": "F111 1.95, F123 1.99, F131 1.99, F126 1.99, F125 1.99", "Li70": "F118 1.95, F133 1.99, F125 1.99, F126 1.99, F134 1.99", "F126": "Li53 1.99, Li70 1.99, Li56 1.99, Li49 1.99, Li55 2.00"}, "bader_charges_e": {"Li49": 0.92, "Li52": 0.92, "Li53": 0.92, "Li55": 0.91, "Li56": 0.92, "Li70": 0.92, "F126": -0.91}, "gap_eV": {"r²SCAN+rVV10": 7.77, "HSE06-D3(BJ)": 8.75}, "band_edges_from_the_vacuum_eV": {"r²SCAN+rVV10": {"highest_filled": -8.18, "lowest_empty": -0.41}, "HSE06-D3(BJ)": {"highest_filled": -9.27, "lowest_empty": -0.53}}, "dipole_e_Å": -0.02}, {"state": "the arriving gas", "is": "a molecule of GaCl₃", "lengths_Å": {"Ga151–Cl153": 2.1}, "bonded_neighbours_Å": {"Ga151": "Cl154 2.10, Cl153 2.10, Cl152 2.10", "Cl153": "Ga151 2.10"}, "bader_charges_e": {"Ga151": 1.61, "Cl153": -0.54}, "homo_lumo_gap_eV": {"r²SCAN+rVV10": 5.66, "HSE06-D3(BJ)": 6.6}}, {"state": "the path's start", "is": "a minimum", "energy_eV": -1.34, "lengths_Å": {"Cl153–Li52": 3.68, "Ga151–F126": 1.93, "Ga151–Cl153": 2.15, "F126–Li49": 2.18, "F126–Li53": 2.17, "F126–Li55": 2.62, "F126–Li56": 2.16, "F126–Li70": 2.21}, "bonded_neighbours_Å": {"Li49": "F127 1.89, F134 1.98, F121 1.99, F108 2.01, F126 2.18, Cl154 2.84", "Li52": "F129 1.97, F110 1.98, F122 1.98, F124 2.00, F123 2.02", "Li53": "F124 1.88, F109 2.00, F123 2.00, F121 2.00, F126 2.17, Cl153 2.67", "Li55": "F87 1.89, F109 1.95, F108 1.96, F111 1.96, F118 1.96", "Li56": "F131 1.88, F125 1.97, F111 1.99, F123 1.99, F126 2.16", "Li70": "F133 1.88, F118 1.95, F134 1.97, F125 1.97, F126 2.21", "F126": "Ga151 1.93, Li56 2.16, Li53 2.17, Li49 2.18, Li70 2.21", "Ga151": "F126 1.93, Cl152 2.14, Cl154 2.14, Cl153 2.15", "Cl153": "Ga151 2.15, Li53 2.67"}, "bader_charges_e": {"Li49": 0.92, "Li52": 0.92, "Li53": 0.91, "Li55": 0.91, "Li56": 0.92, "Li70": 0.92, "F126": -0.85, "Ga151": 1.73, "Cl153": -0.61, "sum over the atoms from the gas": -0.09}, "gap_eV": {"r²SCAN+rVV10": 6.15, "HSE06-D3(BJ)": 7.05}, "dipole_e_Å": -0.66, "other_bonds_since_the_reactants": "Li49–Cl154 and Li53–Cl153 formed"}, {"state": "the path's end", "is": "no minimum, but the point to which the atoms were dragged", "energy_eV": 0.14, "lengths_Å": {"Cl153–Li52": 2.45, "Ga151–F126": 1.85, "Ga151–Cl153": 2.9, "F126–Li49": 2.29, "F126–Li53": 2.21, "F126–Li55": 2.75, "F126–Li56": 2.2, "F126–Li70": 2.32}, "other_bonds_since_the_reactants": "Li53–Cl153 formed"}, {"state": "the surface after the step", "is": "a minimum", "lengths_Å": {"Cl153–Li52": 2.32}, "bonded_neighbours_Å": {"Li49": "F127 1.82, F121 1.90, F134 1.93, F108 1.93", "Li52": "F122 1.93, F129 1.97, F124 2.16, F123 2.39, F110 2.49, Cl153 2.32", "Li53": "F124 1.83, F123 1.95, F121 2.34, Cl153 2.29", "Li55": "F87 1.84, F109 1.90, F111 1.96, F108 1.98, F118 2.00", "Li56": "F131 1.82, F123 1.84, F125 1.91, F111 1.93", "Li70": "F133 1.80, F134 1.91, F125 1.91, F118 1.91", "Cl153": "Li53 2.29, Li52 2.32"}, "bader_charges_e": {"Li49": 0.91, "Li52": 0.91, "Li53": 0.91, "Li55": 0.91, "Li56": 0.91, "Li70": 0.91, "Cl153": -0.9}, "gap_eV": {"r²SCAN+rVV10": 4.52, "HSE06-D3(BJ)": 5.11}, "band_edges_from_the_vacuum_eV": {"r²SCAN+rVV10": {"highest_filled": -6.29, "lowest_empty": -1.77}, "HSE06-D3(BJ)": {"highest_filled": -6.92, "lowest_empty": -1.81}}, "dipole_e_Å": -0.86, "other_bonds_since_the_reactants": "Li53–Cl153 formed, and Li52–F110 and Li53–F109 parted"}, {"state": "the leaving gas", "is": "a molecule of GaCl₂F", "lengths_Å": {"Ga151–F126": 1.73}, "bonded_neighbours_Å": {"F126": "Ga151 1.73", "Ga151": "F126 1.73, Cl154 2.09, Cl152 2.09"}, "bader_charges_e": {"F126": -0.7, "Ga151": 1.76}, "homo_lumo_gap_eV": {"r²SCAN+rVV10": 5.87, "HSE06-D3(BJ)": 6.82}}]}, "structures": {"about": "Positions in Å of the reacting groups and the atoms that hold them, with the vacuum along +z. The minima and saddles are r²SCAN+rVV10's. The slab is periodic in its plane, so two bonded atoms may be printed a cell apart.", "the path's start": "Li49 7.27 0.25 14.03; Li52 5.79 5.81 13.95; Li53 6.55 3.21 14.01; Li55 5.46 1.37 11.87; Li56 3.63 2.43 14.00; Li70 4.36 -0.45 13.95; F87 5.45 1.36 9.98; F108 7.13 0.36 12.02; F109 6.46 3.04 12.02; F110 5.79 5.79 11.97; F111 3.78 2.37 12.01; F118 4.45 -0.31 12.00; F121 8.17 2.03 13.98; F122 6.81 7.50 13.98; F123 4.76 4.08 13.97; F124 7.52 4.82 13.93; F125 2.74 0.67 13.94; F126 5.46 1.40 14.49; F127 8.89 -0.71 13.97; F129 4.09 6.81 13.98; F131 2.02 3.41 13.98; F133 3.40 -2.06 13.98; F134 6.11 -1.36 13.94; Ga151 5.62 1.55 16.40; Cl152 3.56 1.46 16.98; Cl153 6.56 3.46 16.66; Cl154 6.90 -0.12 16.82", "the surface after the step": "Li49 7.37 0.25 13.94; Li52 5.82 5.94 14.43; Li53 6.49 3.59 14.73; Li55 5.47 1.41 11.79; Li56 3.52 2.49 13.90; Li70 4.31 -0.54 13.91; F87 5.45 1.35 9.95; F108 7.13 0.36 12.03; F109 6.45 3.02 11.90; F110 5.79 5.78 11.95; F111 3.75 2.35 11.98; F118 4.46 -0.30 12.02; F121 8.08 2.00 14.08; F122 6.82 7.54 14.00; F123 4.73 3.88 13.95; F124 7.58 4.81 13.89; F125 2.87 0.71 14.03; F127 8.92 -0.71 14.00; F129 4.10 6.80 14.00; F131 1.96 3.42 13.99; F133 3.39 -2.09 13.99; F134 6.10 -1.19 14.04; Cl153 6.03 4.95 16.51"}, "notes_on_the_results": {"doubts": ["The path was followed only to where the leaving halogen is still bonded to the surface, so a saddle may follow, and the rise may be larger.", "This path leaves the surface 1.70 eV above its lowest form, so its reaction energy, and any rise to its products, overstate what the exchange has to cost."]}, "run_times": ["search for a molecule's low forms with the learned potential OrbMol-v2, 2 runs (4 atoms): 10 to 20 s each on 8 vCPUs (AMD EPYC, Intel Xeon).", "search for the step's paths with the learned potential PET-MAD and D3(BJ) (154 atoms): 3,567 s on 16 vCPUs (AMD EPYC).", "r²SCAN+rVV10 relaxation, with the learned potential PET-MAD choosing the steps, 5 runs (150 to 154 atoms): 24 to 312 s each on 16 vCPUs (AMD EPYC, Intel Xeon).", "r²SCAN+rVV10 single point, with a search for lower electronic states, 7 runs (150 to 154 atoms): 33 to 73 s each on 16 vCPUs (AMD EPYC, Intel Xeon).", "r²SCAN+rVV10 relaxation of a molecule in the DFT code, with the learned potential PET-MAD choosing the steps, 3 runs (4 atoms): 27 to 40 s each on 8 vCPUs (AMD EPYC, Intel Xeon).", "r²SCAN+rVV10 single point of a molecule in the DFT code, with a search for lower electronic states, 5 runs (4 atoms): 27 to 58 s each on 8 vCPUs (AMD EPYC, Intel Xeon).", "r²SCAN+rVV10 search for saddles and their ends in the DFT code, with the learned potential PET-MAD choosing the steps (154 atoms): 1,447 s on 16 vCPUs (AMD EPYC).", "rev-vdW-DF2 single point of a molecule in the DFT code, with a search for lower electronic states, 4 runs (4 atoms): 16 to 26 s each on 8 vCPUs (AMD EPYC, Intel Xeon).", "RPBE single point of a molecule in the DFT code, with a search for lower electronic states, 4 runs (4 atoms): 12 to 33 s each on 8 vCPUs (AMD EPYC, Intel Xeon).", "HSE06-D3(BJ) single point of a molecule in the DFT code, with a search for lower electronic states, 4 runs (4 atoms): 27 to 70 s each on 8 vCPUs (AMD EPYC, Intel Xeon).", "ωB97M-V single point of a molecule in the DFT code, with a search for lower electronic states, 4 runs (4 atoms): 42 to 69 s each on 8 vCPUs (AMD EPYC, Intel Xeon).", "rev-vdW-DF2 single point, with a search for lower electronic states, 3 runs (150 atoms): 28 to 60 s each on 16 vCPUs (AMD EPYC).", "RPBE single point, with a search for lower electronic states, 3 runs (150 atoms): 17 to 54 s each on 16 vCPUs (AMD EPYC, Intel Xeon).", "HSE06-D3(BJ) single point, with a search for lower electronic states (150 atoms): 15 s on one H100.", "ωB97M-V single point, with a search for lower electronic states (150 atoms): 19 s on one H100.", "rev-vdW-DF2 single points on 2 structures in the DFT code, with a search for lower electronic states (154 atoms): 205 s on 16 vCPUs (Intel Xeon).", "RPBE single points on 2 structures in the DFT code, with a search for lower electronic states (154 atoms): 69 s on 16 vCPUs (Intel Xeon).", "HSE06-D3(BJ) single points on 2 structures in the DFT code, with a search for lower electronic states (154 atoms): 37 s on one H100.", "ωB97M-V single points on 2 structures in the DFT code, with a search for lower electronic states (154 atoms): 53 s on one H100.", "r²SCAN+rVV10 force constants by finite differences in the DFT code, 3 runs (150 to 154 atoms): 467 to 654 s each on 16 vCPUs (Intel Xeon).", "r²SCAN+rVV10 force constants by finite differences in the DFT code, 2 runs (4 atoms): 29 to 58 s each on 8 vCPUs (AMD EPYC, Intel Xeon).", "search for bound states with the learned potential PET-MAD and D3(BJ) (154 atoms): 364 s on 16 vCPUs (AMD EPYC).", "HSE06-D3(BJ) single point, with a search for lower electronic states (150 atoms): 21 s on one H200.", "ωB97M-V single point, with a search for lower electronic states (150 atoms): 25 s on one H200.", "search for low forms with the learned potential PET-MAD and D3(BJ) (150 atoms): 1,852 s on 16 vCPUs (AMD EPYC).", "HSE06-D3(BJ) single point, with a search for lower electronic states (150 atoms): 218 s on 16 vCPUs (AMD EPYC).", "ωB97M-V single point, with a search for lower electronic states (150 atoms): 741 s on 16 vCPUs (AMD EPYC).", "r²SCAN+rVV10 relaxation of a molecule in the DFT code, with the learned potential OrbMol-v2 choosing the steps, 2 runs (4 atoms): 14 to 19 s each on 16 vCPUs (AMD EPYC)."]}